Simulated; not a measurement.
{"formula": "GeTe", "space_group": "Fm-3m", "property": "surface energy and band edges", "of": {"face": "(1 1 1)", "termination": "half a plane of Ge, with Te at 1.72 Å beneath it as cut"}, "method": {"name": "r²SCAN+rVV10 on a slab, with HSE06 for the band edges that are marked so", "program": "dft", "known_error": "In our tests on ten faces, ionisation energies were on average 0.4 eV off in HSE06 and 0.8 in r²SCAN, and up to 1.1 and 1.7 too low (MgO), and seven faces' affinities 0.3 and 0.4 eV off on average, and up to 0.9 and 1.2; the surface energy is untested."}, "notes": ["The cut leaves half of one plane on each side, and a face that ends in a whole plane can have very different values.", "The cut breaks 19.6 Ge–Te (2.97 Å) bonds per nm², for the two new faces together.", "The slab is bare and stoichiometric. A learned potential (PET-OMat) chose its cut and starting positions, from which r²SCAN+rVV10 relaxed it, with its middle held. A reconstruction may have been missed.", "The remaining notes are on the crystal's structure and ground state.", "A real form can lie above another if it is made at high pressure or temperature. DFT can also misrank two forms, as r²SCAN puts rutile above anatase, and hcp Co above bcc.", "With spin–orbit coupling a gap in r²SCAN+rVV10 is usually too narrow, so it needn't be nearer the real one than the gap without."], "caution": "Some of these results are doubtful; see the notes after them.", "structure": {"cell": {"a": 5.945}, "sites": [["Ge", "4a", 0, 0, 0], ["Te", "4b", 0.5, 0.5, 0.5]], "relaxed_in": "r²SCAN+rVV10", "starting_structure": "a calculated one from the Materials Project", "slab": {"atoms": 28, "thickness_A": 24.0, "surface_cell": {"a": 4.2, "b": 7.28, "gamma": 90.0}}}, "values": {"surface_energy_J_per_m2": null, "ionisation_energy_eV": 4.4, "electron_affinity_eV": 4.28, "ionisation_energy_hse06_eV": 4.47, "electron_affinity_hse06_eV": 4.05, "gap_at_face_eV": 0.12, "tensile_surface_stress_averaged_over_directions_N_per_m": 0.1, "outer_atoms_move_out_from_slab_middle_A": {"Ge": -0.32}}, "measured": ["Measured on GeTe (R3m): electron affinity 4.2 eV (2e+20 carriers per cm³, from Al-Al2O3-GeTe junction, tunnelling)."], "ground_state": {"method": "r²SCAN+rVV10", "program": "dft", "energy_above_hull_meV_per_atom": 49, "magnetic_order": "none"}, "notes_on_the_results": {"notes": ["Relaxed in a learned potential, the crystal would itself distort in this face's cell. That may have lowered the surface energy by up to 0.08 J/m², so it isn't given as a value. The slab's free planes may have distorted too, so its other values are less sure.", "The values leave out spin–orbit coupling, which takes the crystal's gap from 0.12 to 0.00 eV, and can move both band edges. If it inverts the bands, the real face may have states that cross the gap.", "The remaining notes are on the crystal's structure and ground state.", "The crystal lies 49 meV per atom above another structure of this formula, one from Alexandria in space group R-3m, whose strongest bonds, judged by their lengths, form layers.", "In r²SCAN+rVV10, a gap as narrow as this crystal's is often half the real one, or less."]}, "run_times": {"this_property": ["The learned potential PET-OMat, first guess at the structure, which DFT may not use (2 atoms): 8 s on 4 vCPUs (Intel Xeon).", "The learned potential PET-OMat, screening and relaxations of candidate slabs, 4 runs (at most 128 atoms): from 21 s (1 face) to 40 s (7 faces) on 16 vCPUs (Intel Xeon), summing to 1.9 min.", "r²SCAN+rVV10 relaxation in a fixed cell, 10 runs (cell with vacuum): from 45 s (14 atoms, 24 k-points, 4 steps) to 21 min (48 atoms, 12 k-points, 12 steps) on 16 vCPUs, summing to 64 min.", "r²SCAN+rVV10 single point, 11 runs (cell with vacuum): from 14 s (20 atoms, 35 k-points) to 1.9 min (48 atoms, 16 k-points) on 16 vCPUs, summing to 11 min.", "r²SCAN+rVV10 single point, 9 runs: from 8 s (2 atoms, 560 k-points) to 2.6 min (28 atoms, 6 k-points, cell with vacuum) on 4 vCPUs (Intel Xeon), summing to 7.0 min.", "r²SCAN+rVV10 single point with band energies, 5 runs (cell with vacuum): from 23 s (20 atoms, 35 k-points, bands at 33 k-points) to 6.5 min (48 atoms, 21 k-points, bands at 21 k-points) on 16 vCPUs, summing to 13 min.", "r²SCAN+rVV10 single point with band energies (2 atoms, 7×7×7 k-mesh, bands at 1 k-point): 3 s on 4 vCPUs (Intel Xeon).", "HSE06 single point with band energies, 4 runs (2 atoms, 7×7×7 k-mesh): from 10 s (bands at 4 k-points) to 80 s (bands at 5 k-points) on 16 vCPUs, summing to 2.6 min.", "HSE06 single point, 4 runs (cell with vacuum): from 90 s (14 atoms, 12 k-points) to 54 min (36 atoms, 6 k-points) on 16 vCPUs, summing to 67 min.", "HSE06 single point, unfinished (36 atoms, 8 k-points, cell with vacuum): 5.0 h on 16 vCPUs (AMD EPYC).", "Together these used 123 vCPU-hours.", "These runs were for 5 cuts of its faces together."]}}